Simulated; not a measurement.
{"formula": "V2AlC", "space_group": "P6_3/mmc", "property": "the optical frequencies, with the atoms that move in each", "method": {"name": "lattice dynamics at Γ, starting from the crystal as relaxed in vdW-DF-cx", "program": "VASP 6.6.1", "run_in": "vdW-DF-cx", "as_run": ["VASP calculated the vibrations at Γ from displacements in vdW-DF-cx, for the relaxed crystal."], "in_general": "The harmonic frequencies at the zone centre of the primitive cell are calculated in the ground state's own method and magnetic order, for a metal or an insulator. They leave out the longitudinal shift, anharmonicity and the rest of the zone, so they can't show that a crystal is stable. Against 15 or more crystals' measurements, r²SCAN's and HSE06's highest frequency was typically 2 or 3% off, more if soft. Our DFT code gives the force constants, or VASP the forces on displaced atoms, from which our own scripts take them. The scripts impose the crystal's symmetry and the acoustic sum rule, and find the modes."}, "notes": ["VASP calculated the vibrations at Γ from displacements in vdW-DF-cx, for the relaxed crystal."], "values": {"lowest_optical_vibration_at_Γ_in_cm⁻¹": 110, "highest_vibration_at_Γ_without_the_longitudinal_shift_in_cm⁻¹": 715}, "structure": {"cell": {"a": 2.884, "c": 13.062}, "sites": [["V", "4f", "1/3", "2/3", 0.5855], ["Al", "2c", "1/3", "2/3", 0.25], ["C", "2a", 0, 0, 0]], "relaxed_in": "vdW-DF-cx", "starting_structure": "a calculated one from the Materials Project"}, "notes_on_the_results": {"notes": ["Optical vibrations at Γ in cm⁻¹, each with the element that has the largest share of its kinetic energy: 110 (×2, 90% V), 161 (×2, 89% Al), 165 (90% V), 195 (×2, 81% Al), 264 (65% Al), 265 (×2, 100% V), 265 (×2, 89% V), 355 (81% Al), 365 (100% V), 396 (65% V), 681 (90% C), 682 (90% C), 715 (×2, 90% C), 715 (×2, 90% C).", "Each element's frequency in cm⁻¹, if one of its atoms moved in every primitive cell, all in step, with the other atoms held, as a root mean square over sites and directions: V 277, Al 233 and C 668. That leaves out the forces between an atom and its own copies, the nearest 2.9 Å away, so an atom that moved alone could be far faster. The root mean square of all the frequencies at Γ, with the three acoustic ones as zero, is 404 cm⁻¹."]}, "run_times": {"this_calculation": ["VASP, vdW-DF-cx forces in one displaced cell for Γ phonons, 5 runs (8 atoms, 1,156 k-points): 2.6 to 7.5 min each on 16 vCPUs, summing to 27 min."]}}